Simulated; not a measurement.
{"formula": "MgCd3S4", "space_group": "P-43m", "property": "Seebeck coefficient against doping and temperature", "of": {"carriers": "electrons"}, "method": {"name": "Boltzmann equation at a constant relaxation time, on HSE06's bands with spin–orbit coupling, as our own script fitted them to its levels and r²SCAN's", "program": "The DFT code and BoltzTraP2 26.3.1"}, "notes": ["BoltzTraP2 interpolated the bands from 108 k-points that symmetry leaves distinct, and misses further points near the edges by about 1 meV.", "Each mass is that of one parabolic band with as many electrons and the same conductivity or Seebeck coefficient.", "While one sign of carrier conducts, the coefficient depends on how the relaxation time changes with energy, and not on its length. The second set of values has scattering in proportion to the density of states, which in doped crystals missed measurements by more, nearly always falling short, and sometimes had the wrong sign.", "The highest power factor is sought among the dopings of 10¹⁷ to 10²¹ per cm³ that give the coefficient the carriers' own sign, and leave the Fermi level within 0.5 eV of the gap.", "Doping only moves the Fermi level in the static crystal's bands, which is crude at 10²¹ per cm³. Phonon drag and polarons are left out, and whether the crystal can be so doped or so heated isn't calculated.", "The remaining notes are on the crystal's structure and ground state.", "The gap in r²SCAN+rVV10 is typically 20 to 30% too narrow, by our tests."], "caution": "Some of these results are doubtful; see the notes after them.", "structure": {"cell": {"a": 5.798}, "sites": [["Mg", "1a", 0, 0, 0], ["Cd", "3c", 0, 0.5, 0.5], ["S", "4e", 0.2435, 0.2435, 0.2435]], "relaxed_in": "r²SCAN+rVV10", "starting_structure": "a calculated one from the Alexandria database"}, "values": {"net_doping_per_cm3": [1e+18, 1e+19, 1e+20, 1e+21], "seebeck_coefficient_microvolt_per_K": {"300 K": [-292, -120, -32, null], "600 K": [-382, -195, -62, null], "900 K": [-437, -245, -91, null]}, "seebeck_coefficient_with_scattering_by_density_of_states_microvolt_per_K": {"300 K": [-243, -84, -14, null], "600 K": [-330, -147, -31, null], "900 K": [-382, -192, -49, null]}, "conductivity_over_relaxation_time_1e18_per_ohm_m_s": {"300 K": [0.13, 1.3, 11, null], "600 K": [0.13, 1.2, 10, null], "900 K": [0.12, 1.2, 10, null]}, "fermi_level_above_the_conduction_band_bottom_eV": {"300 K": [-0.02, 0.07, 0.34, null], "600 K": [-0.1, 0.04, 0.33, null], "900 K": [-0.2, 0.0, 0.31, null]}, "conductivity_mass_in_electron_masses": {"300 K": [0.21, 0.22, 0.26, null], "600 K": [0.23, 0.23, 0.27, null], "900 K": [0.24, 0.24, 0.28, null]}, "seebeck_mass_in_electron_masses": {"300 K": [0.21, 0.21, 0.23, null], "600 K": [0.21, 0.21, 0.23, null], "900 K": [0.22, 0.22, 0.23, null]}, "highest_power_factor_over_relaxation_time_1e10_W_per_m_K2_s": {"300 K": 1.8, "600 K": 5.1, "900 K": 9.1}, "doping_at_that_power_factor_per_cm3": {"300 K": 8e+18, "600 K": 2e+19, "900 K": 4e+19}, "seebeck_coefficient_at_that_power_factor_microvolt_per_K": {"300 K": -132, "600 K": -135, "900 K": -136}, "gap_of_these_bands_eV": 2.67}, "ground_state": {"method": "r²SCAN+rVV10", "program": "dft", "energy_above_hull_meV_per_atom": 17, "magnetic_order": "none"}, "notes_on_the_results": {"notes": ["The bands are r²SCAN's, corrected by a fit to HSE06's own levels at 35 k-points. Near the edges the fit misses a point that is left out of it by about 2 meV, on average.", "The bands have a gap of 2.67 eV, against a gap of 2.13 eV in r²SCAN with spin–orbit coupling.", "Within 0.3 eV of their bottom, the conduction bands have minima at Γ (one valley).", "A null Seebeck coefficient at one doping is where the Fermi level would lie over 0.5 eV beyond the gap, which wasn't calculated."], "on_the_method": {"known_error": "In our only tests with gaps over 1 eV in r²SCAN, on three oxides and TiCoSb, whose gaps reach 2.2 eV, it fell short of all 14 measured coefficients, typically by a third."}}, "run_times": {"this_property": ["r²SCAN single point, 2 runs (8 atoms): 6 s (54 k-points) and 8 s (256 k-points) on 4 vCPUs (AMD EPYC).", "r²SCAN single point with band energies, 2 runs (8 atoms, 54 k-points): 7 s (bands at 2 k-points) and 9 s (bands at 19 k-points) on 4 vCPUs (AMD EPYC).", "r²SCAN+SOC single point with band energies, 2 runs (8 atoms, 54 k-points): 17 s (bands at 4 k-points) and 27 s (bands at 19 k-points) on 4 vCPUs (AMD EPYC).", "r²SCAN+SOC single point with band energies, 2 runs (8 atoms, 54 k-points): 14 s (bands at 44 k-points) and 18 s (bands at 67 k-points) on 16 vCPUs (AMD EPYC).", "Gaussian-process model of a hybrid's correction to the bands, 3 runs: 1 to 2 s each on 4 vCPUs (AMD EPYC), summing to 5 s.", "HSE06+SOC single point with band energies, 2 runs (8 atoms, 3×3×3 k-mesh, light settings): 2.4 min (bands at 13 k-points) and 2.4 min (bands at 18 k-points) on 16 vCPUs (AMD EPYC).", "BoltzTraP2, band interpolation and Boltzmann transport (8 atoms, 18 bands, 108 irreducible k-points): 6 s on 4 vCPUs (AMD EPYC).", "BoltzTraP2, band interpolation and search for valleys (8 atoms, 18 bands, 108 irreducible k-points): 2 s on 4 vCPUs (AMD EPYC).", "Together these used 91 vCPU-minutes."]}}